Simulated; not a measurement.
{"formula": "Y6PtSe2S3", "space_group": "C2/m", "property": "electric field gradients and quadrupole couplings", "method": {"name": "r²SCAN", "program": "dft", "known_error": "In our tests on 74 crystals, 83 quadrupole couplings of various elements lay typically 10% from the measured ones, and within 25% four times in five, though small ones can be far off."}, "notes": ["The gradients are for atoms at rest. Vzz is the tensor's principal value of largest size. A coupling is the size of eQVzz/h, for the isotope's tabulated quadrupole moment Q (Stone, IAEA, INDC(NDS)-0833, 2021). A site's number counts its element's sites in the structure's order.", "Spin–orbit coupling is left out, which can move the gradients at and beside Pt. In our tests it moved some heavy elements' by next to nothing, and Bi's in Bi₂Se₃ by over half."], "caution": "Some of these results are doubtful; see the notes after them.", "structure": {"cell": {"a": 17.531, "b": 3.951, "c": 8.098, "beta": 103.01}, "sites": [["Y", "4i", 0.1634, 0, 0.5948], ["Y", "4i", 0.1657, 0, 0.0735], ["Y", "4i", 0.4971, 0, 0.2405], ["Pt", "2a", 0, 0, 0], ["Se", "4i", 0.3317, 0, 0.6608], ["S", "2c", 0, 0, 0.5], ["S", "4i", 0.3293, 0, 0.1663]], "relaxed_in": "r²SCAN", "starting_structure": "a calculated one from the Alexandria database"}, "values": {"sites": {"Y1": {"Vzz_1e21_V_per_m2": 0.92, "asymmetry": 0.3}, "Y2": {"Vzz_1e21_V_per_m2": -5.95, "asymmetry": 0.18}, "Y3": {"Vzz_1e21_V_per_m2": 3.81, "asymmetry": 0.31}, "Pt": {"Vzz_1e21_V_per_m2": null}, "Se": {"Vzz_1e21_V_per_m2": 2.51, "asymmetry": 0.26}, "S1": {"Vzz_1e21_V_per_m2": -1.2, "asymmetry": 0.08, "Vzz_axis": "at 73° to its shortest bond (to Y)", "isotope": "33S", "quadrupole_coupling_size_MHz": 2.02, "highest_NQR_line_MHz": 1.01}, "S2": {"Vzz_1e21_V_per_m2": 1.13, "asymmetry": 0.87, "Vzz_axis": "at 59° to its shortest bond (to Y)", "isotope": "33S", "quadrupole_coupling_size_MHz": 1.9, "highest_NQR_line_MHz": 1.06}}}, "ground_state": {"method": "r²SCAN", "program": "dft", "energy_above_hull_meV_per_atom": 21, "magnetic_order": "none"}, "notes_on_the_results": {"notes": ["In 10²¹ V/m², Vzz comes out as −23.5 (asymmetry 0.60) at Pt. That isn't given as a value, since it's what is left of large parts that cancel, on which our codes have disagreed.", "By Löwdin's projections, S1's p orbital along the axis of Vzz holds 1.60 electrons, and the two across it 1.59 each on average; S2's p orbital along the axis of Vzz holds 1.57 electrons, and the two across it 1.58 each on average. These counts move charge from anions to cations, so they compare only between sites with like neighbours, and to about 0.03 electron. In our tests an imbalance of under 0.2 electron followed the gradient poorly.", "At Y1, Y2, Y3 and Se, a coarser mesh of k-points may change the gradient by up to a quarter, or by 0.04 × 10²¹ V/m² where it is small.", "Where the asymmetry is near 1, Vzz's sign and axis say little."]}, "run_times": {"this_property": ["r²SCAN single point with electric field gradients, 2 runs (12 atoms): 10 s (405 k-points) and 23 s (756 k-points) on 16 vCPUs.", "r²SCAN single point (12 atoms, 405 k-points): 25 s on 16 vCPUs (Intel Xeon).", "Together these used 15 vCPU-minutes."]}}